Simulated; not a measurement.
{"subject": "Diffusion of one Ru adatom on Cu(100) with a quarter monolayer of N", "series": ["Adatoms on Cu(100) with a quarter monolayer of N, in which the adatom changes", "Ru adatoms on Cu(100), with a quarter monolayer of an adsorbate, in which the adsorbate changes"], "substrate": "The cell has Cu₈₀N₄ and one adatom, in 10.07 × 10.07 Å at 90°, and is 23.9 Å high. It was cut from the fcc crystal (a = 3.561 Å in r²SCAN+rVV10), with close-packed rows along x, and its lowest 32 atoms are held. The added element's arrangement is a chosen model, p(2×2) and begun in the fourfold hollows, and wasn't compared with others, such as mixed, clustered or misfitted ones. The clean slab was relaxed in each semilocal method, also from one random shake, which found nothing lower by over 0.02 eV. No other reconstruction was tried, whatever the real face does.", "method": {"r²SCAN+rVV10": "Plane-wave PAW in the DFT code, with a cutoff of 510 eV (the middle of a smooth one), 3 × 3 k-points centred on Γ, Gaussian smearing of 0.15 eV extrapolated to zero, and a dipole correction. Spin is collinear, with a free moment. Each site and saddle is converged to 0.03 eV/Å on DFT's own forces, and each saddle's DFT curvature along its path is negative or nearly zero, unless a doubt says otherwise. Forces had an SCF tolerance of 1e-6 eV an atom, which is looser than the default. Each energy had the default, and the program's search for lower electronic states.", "PBEsol": "Converged in the same way at its own lattice constant (+0.1%), with a cutoff of 510 eV. r²SCAN+rVV10's points didn't give its barriers, so it had a search of its own, from those paths.", "RPBE": "Converged in the same way at its own lattice constant (+3.2%), with a cutoff of 510 eV. r²SCAN+rVV10's points didn't give its barriers, so it had a search of its own, from those paths.", "search": "The learned potential PET-MAD-S v1.6.0, corrected to this case's 35 r²SCAN+rVV10 points, proposed the structures. From 9 unlike places it found 6 sites and traced 13 paths between sites. Exchange with the surface's atoms isn't covered. Every energy here is DFT's, but which sites a saddle joins, and the stability of each point in other directions, rest on that corrected potential.", "left_out": "The energies have no zero-point or thermal part, and no spin–orbit coupling. The cell is neutral, and the surface has no defects but those named."}, "known_errors": ["No measurement on a strained, capped, alloyed or partly covered metal was compared. Against 87 measured barriers on flat faces, mostly of metals, r²SCAN+rVV10's median error is 26% (0.08 eV), more often too high than too low, which misses our mark of 20%. Between cases that share an adatom or a substrate and differ by over 0.1 eV, it has the right order in 169 of 186 pairs, with a mean error of 47% of the mean difference. The measurements have errors too, and those of different laboratories sometimes differ severalfold. On the 67 that all three have, the median errors are 25% in r²SCAN+rVV10, 26% in PBEsol and 19% in RPBE.", "Against 26 measured adsorption energies of metal atoms, nearly all on metals, r²SCAN+rVV10's median error is 26% (0.53 eV; always guessing the measured median gives 15%), and it binds too strongly in 21. That misses our mark of 10%.", "A harder search from other starts, begun on another potential, was made for 24 random cases of this sort. It changed none of 31 barriers by over 0.03 eV, and 2 more had a value in only one of the searches. Rearranged structures are only met by chance, and it met one over 0.1 eV below the usual search's lowest in 1 of those cases. In one its lowest site was 1.6 eV (20%) higher.", "In 15 random cases on flat metals, two more layers with a finer k-mesh and more vacuum changed barriers by a mean of 0.01 eV (2% of their mean size) and at most 0.03 eV, and adsorption energies by a mean of 0.04 eV (1% or less of their mean size) and at most 0.14 eV. In 1 case the larger cell gave no barrier. In one more the two cells' lowest sites were unlike structures, 2.8 eV apart.", "In 11 random cases on flat metals, a wider cell changed barriers by a mean of 0.01 eV (3% of their mean size) and at most 0.07 eV, and adsorption energies by a mean of 0.04 eV (1% of their mean size) and at most 0.11 eV. In one more the two cells' lowest sites were unlike structures, 1.1 eV apart."], "meanings": "An adsorption energy is from the clean slab and the free atom, and is negative where the atom binds. A barrier for hopping is the highest saddle on the lowest route that was found from the adatom's lowest site to a copy of it, less that site's energy. A structure counts as rearranged, and not as a site, if an atom of the slab has left its place, or if the adatom lies over 2 Å below where it would touch the slab from above (by covalent radii). The capping N isn't counted in that height, so a site may lie between the caps or under them. At a site the N may have moved to the next hollow, but not off the slab.", "energies_eV": {"barrier for hopping, in the easiest direction": {"r²SCAN+rVV10": 0.895, "PBEsol": 0.91, "RPBE": 0.841}, "adsorption energy": {"r²SCAN+rVV10": -4.576, "PBEsol": -5.58, "RPBE": -4.396}}, "agreement_between_methods": ["The barrier for hopping spans 0.069 eV among these 3 methods, or 8% of their mean size.", "The adsorption energy spans 1.184 eV among these 3 methods, or 24% of their mean size.", "They agree on the sign of each energy that more than one of them gives."], "rates_per_second": {"about": "At 25, 100, 250 and 400 °C, for crossing one copy of that saddle from the site that its barrier counts from, by transition-state theory with no tunnelling or recrossing. The prefactors haven't been checked against measurements, and an error of 0.1 eV in a barrier changes a rate 49-fold at 25 °C and 5.6-fold at 400 °C.", "hopping, in the easiest direction": {"prefactor": "6.2e12, 7.8e12, 1.1e13, 1.4e13 (assumed to be kT/h, so these rates may be tenfold off or more)", "r²SCAN+rVV10": "4.6e-3, 6.4e0, 2.6e4, 2.8e6", "PBEsol": "2.6e-3, 4.0e0, 1.9e4, 2.2e6", "RPBE": "3.8e-2, 3.4e1, 8.6e4, 7.1e6", "fastest_over_slowest": "15, 8.5, 4.6, 3.3"}}, "routes_in_r²SCAN+rVV10": {"barrier for hopping, in the easiest direction": "Routes of this height span the whole plane. On the corrected potential one of them has 7 moves, of 1.6, 0.4, 0.4, 1.6, 0.3, 1.2 and 0.3 Å, and advances by (5.0, 0.0) Å."}, "sites_and_saddles_in_r²SCAN+rVV10": {"lowest site": {"nearest_neighbours_A": "1 N at 1.73, 1 N at 1.93, 1 Cu at 2.41, 1 Cu at 2.55", "height_over_the_clean_slab's_outermost_atom_A": 1.36, "most_displaced_atom_of_the_slab": "N, by 1.90 Å, with its neighbours 1 Ru at 1.73, 1 Cu at 1.89 Å", "adatom's_Bader_charge_e": 0.72, "adatom's_Hirshfeld_moment_muB": 0.47, "cell's_moment_muB": 0.65, "change_in_the_work_function_eV": -0.26, "atoms_around_the_adatom_A": "Ru 0.00 0.00 0.00; N -1.65 -0.43 -0.28; N 1.68 -0.28 -0.91; Cu 0.69 1.10 -2.03; Cu 0.60 -1.60 -1.89; Cu -1.86 0.96 -1.68; Cu -1.98 -1.61 -1.72; Cu 3.12 0.96 -1.76; Cu -0.69 -0.28 -3.65; Cu 3.07 -1.49 -1.77; Cu 0.52 3.50 -1.86; Cu 1.85 -0.28 -3.73"}, "saddle of the hop": {"energy_over_the_lowest_site_eV": 0.895, "nearest_neighbours_A": "1 N at 1.81, 1 Cu at 2.39, 1 Cu at 2.46", "height_over_the_clean_slab's_outermost_atom_A": 1.36, "most_displaced_atom_of_the_slab": "N, by 0.76 Å", "adatom's_Bader_charge_e": 0.41, "adatom's_Hirshfeld_moment_muB": 2.07, "cell's_moment_muB": 2.66, "change_in_the_work_function_eV": -0.47, "adatom's_rough_share_of_the_motion_along_the_path": 0.44, "atoms_around_the_adatom_A": "Ru 0.00 0.00 0.00; N 1.61 0.47 -0.67; Cu 0.13 -1.22 -2.06; Cu 0.31 1.51 -1.92; Cu -2.09 1.35 -1.66; Cu -2.24 -1.19 -1.74; Cu 2.58 -0.97 -1.71; Cu 2.80 1.52 -1.74; Cu -1.04 0.17 -3.67; N -3.55 0.14 -1.41; Cu 1.48 0.18 -3.70; Cu 0.14 -3.58 -1.83"}}, "in_the_other_searches": {"PBEsol": {"lowest site": {"nearest_neighbours_A": "1 N at 1.73, 1 N at 1.94, 1 Cu at 2.39, 1 Cu at 2.52, 1 Cu at 2.66", "size_of_the_adatom's_moment_muB": 0.0}, "saddle of the easiest hop": {"nearest_neighbours_A": "1 N at 1.71, 1 Cu at 2.42, 1 Cu at 2.46, 1 Cu at 2.59", "size_of_the_adatom's_moment_muB": 0.0}}, "RPBE": {"lowest site": {"nearest_neighbours_A": "1 N at 1.75, 1 N at 1.93, 1 Cu at 2.45, 1 Cu at 2.60", "size_of_the_adatom's_moment_muB": 0.0}, "saddle of the easiest hop": {"nearest_neighbours_A": "1 N at 1.68, 1 Cu at 2.49, 1 Cu at 2.50", "size_of_the_adatom's_moment_muB": 0.0}}}, "clean_surface": {"work_function_eV": {"r²SCAN+rVV10": 5.04, "PBEsol": 5.04, "RPBE": 4.76}, "top_layer's_d_band_centre_from_the_Fermi_level_eV": {"r²SCAN+rVV10": {"Cu": -2.86}}}, "free_atom": {"moment_muB": {"r²SCAN+rVV10": 4.0, "PBEsol": 4.0, "RPBE": 4.0}}, "run_times": ["r²SCAN+rVV10 relaxation of a bulk metal in the DFT code (1 atoms): 8 s on 8 vCPUs (AMD EPYC).", "r²SCAN+rVV10 relaxation of a clean slab (84 atoms): 502 s on 16 vCPUs (AMD EPYC).", "search for sites and paths on the learned potential PET-MAD-S v1.6.0 (85 atoms): 1,141 s on 8 vCPUs (Intel Xeon).", "r²SCAN+rVV10 single points that steer the search in the DFT code, 10 runs (85 atoms): 250 to 1,101 s each on 16 vCPUs (AMD EPYC, AMD EPYC 9755, Intel Xeon).", "search for sites and paths on the learned potential PET-MAD-S v1.6.0, corrected to the DFT points so far, 11 runs (85 atoms): 736 to 1,651 s each on 8 vCPUs (AMD EPYC, Intel Xeon).", "r²SCAN+rVV10 points that settle a minimum, and its search for lower states, in the DFT code (85 atoms): 1,134 s on 16 vCPUs (Intel Xeon).", "r²SCAN+rVV10 points that settle a saddle, and its search for lower states, in the DFT code, 3 runs (85 atoms): 935 to 2,853 s each on 16 vCPUs (AMD EPYC, Intel Xeon, Intel Xeon 6975P-C).", "r²SCAN+rVV10 single point of a clean slab, with the search for lower states, in the DFT code (84 atoms): 523 s on 16 vCPUs (AMD EPYC).", "r²SCAN+rVV10 states of a free atom in the DFT code (1 atoms): 43 s on 8 vCPUs (AMD EPYC).", "PBEsol relaxation of a bulk metal in the DFT code (1 atoms): 7 s on 8 vCPUs (AMD EPYC).", "PBEsol relaxation of a clean slab, 2 runs (84 atoms): 21 to 296 s each on 16 vCPUs (AMD EPYC).", "PBEsol single point of a clean slab, with the search for lower states, in the DFT code (84 atoms): 490 s on 16 vCPUs (AMD EPYC).", "PBEsol states of a free atom in the DFT code (1 atoms): 14 s on 8 vCPUs (AMD EPYC).", "PBEsol points that settle a minimum, and its search for lower states, in the DFT code, 2 runs (85 atoms): 632 to 1,260 s each on 16 vCPUs (AMD EPYC, Intel Xeon).", "PBEsol points that settle a saddle, and its search for lower states, in the DFT code, 2 runs (85 atoms): 907 to 1,879 s each on 16 vCPUs (AMD EPYC, Intel Xeon 6975P-C).", "PBEsol single points that steer the search in the DFT code, 4 runs (85 atoms): 253 to 506 s each on 16 vCPUs (AMD EPYC, Intel Xeon).", "RPBE relaxation of a bulk metal in the DFT code (1 atoms): 6 s on 8 vCPUs (AMD EPYC).", "RPBE relaxation of a clean slab, 2 runs (84 atoms): 31 to 371 s each on 16 vCPUs (AMD EPYC).", "RPBE single point of a clean slab, with the search for lower states, in the DFT code (84 atoms): 537 s on 16 vCPUs (AMD EPYC).", "RPBE states of a free atom in the DFT code (1 atoms): 18 s on 8 vCPUs (AMD EPYC).", "RPBE points that settle a minimum, and its search for lower states, in the DFT code, 3 runs (85 atoms): 1,413 to 2,264 s each on 16 vCPUs (Intel Xeon, Intel Xeon 6975P-C, Intel Xeon Platinum 8375C).", "RPBE points that settle a saddle, and its search for lower states, in the DFT code, 3 runs (85 atoms): 738 to 3,243 s each on 16 vCPUs (AMD EPYC, Intel Xeon Platinum 8488C).", "RPBE single points that steer the search in the DFT code, 8 runs (85 atoms): 174 to 1,144 s each on 16 vCPUs (AMD EPYC, Intel Xeon, Intel Xeon 6975P-C)."]}